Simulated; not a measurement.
{"fragment": "H", "formula": "H", "covered_by": "O*, 8 in the cell, or 7.5 a nm²", "face": "Rh(211)", "about": "Part of a network of reactions for the thermal atomic layer deposition of Rh on itself. The slab was cut from the crystal at rev-vdW-DF2's lattice (a = 3.811 Å), and is 8.4 Å thick, with its lowest 50% of atoms held. It has (111) terraces three atoms wide, between (100) steps. In rev-vdW-DF2's tests of this slab with Cl, CO and an adatom, a finer k-mesh than the energies' moved an energy of adsorption by up to 0.02 eV (1.3%), a wider cell (where the site was the same) by 0.006 eV (0.4%), and more held layers by 0.03 eV (1.7%), where the percentages are of those energies' mean size. The clean slab has no moment in rev-vdW-DF2, but r²SCAN+rVV10 has a magnetic state that is 2 meV an atom lower, which isn't used.", "method": "Plane-wave PAW DFT in our DFT code. rev-vdW-DF2 made the structures and vibrations, from starts that learned potentials proposed, and r²SCAN+rVV10, optB88-vdW and RPBE are single points on those structures. optB88-vdW is close kin to rev-vdW-DF2, so their agreement shows little. RPBE has no dispersion, so it binds large fragments too weakly, to the slab and to each other. A star marks what is adsorbed. Energies are electronic, with no zero-point energy unless they say so. PET-MAD ran with D3 dispersion. The slab is Rh72, with its lowest 36 atoms held, in a cell of 1.07 nm² by 22.5 Å, with a dipole correction. Its k-mesh is 2×2 shifted for structures and 3×3 for energies, which are extrapolated from a Gaussian smearing of 0.2 eV. Each energy had a search for lower electronic states. rev-vdW-DF2's also tested for a magnet, and the other methods have spin only where it found one. In a bond or a structure the slab's atoms are marked (s) and the layer's (l), and z is from the slab's highest atom under the layer alone. Atoms count as bonded within 1.22 times the sum of their covalent radii plus 0.1 Å, and hollows of different stacking aren't told apart. Wavenumbers are with the slab held still, so by the reduced mass the stretch of a bond to one of its atoms is too low, by up to about half where that atom is much the lighter. The layer is held still too, so the stretch of a heavy atom's bond to one of its light atoms can be several times too low. The layer's copies are spectators, and whatever the equation names is added to them. Every structure has that same count, which stay whole on the slab but are arranged anew, and its energy is taken against the layer alone, as its own search arranged it, which needn't be the lowest way. What is added can squeeze the spectators into the rest of a small cell, which can cost more than on a wide face at this coverage. Only a metal atom that is added, bare or in a complex, may bond to spectators, and not if one of its ligands is their like. Any other bond to one counts as another species, and so as another step. Whether such a layer would form, or last at a process's temperature, isn't tested here.", "the_layer_alone_in_rev-vdW-DF2": {"copies_by_their_bonds": {"O to 3 Rh": 8}}, "known_errors": ["Against 9 binding energies of H, O and small molecules on Ru, Rh and Ir, derived from measurements, the mean absolute error was 0.33 eV (29% of the mean size) in rev-vdW-DF2, 0.49 (43%) in r²SCAN+rVV10, 0.33 (29%) in optB88-vdW and 0.29 (25%) in RPBE. In rev-vdW-DF2, all of them were too strong. RPBE's error is mostly that of NH₃ and two alkanes, which it binds too weakly or not at all. In rev-vdW-DF2, 7 differences between them of over 0.2 eV (0.61 on average) were 25% off, and 100% had the right sign. So rev-vdW-DF2 missed our pass mark (0.2 eV and 25%, with differences under 50% off and 85% right in sign). Trends between faces are barely tested. No measured case had a halogen, a precursor or a large ligand, or was on Mo or a compound.", "That check is of clean faces. Among spectators only two values were checked, water's binding among O on Ru and CO's barrier to burning among O on Rh (with 0.44 of a layer, against the measured 0.5), and the mean absolute error was 0.18 eV (20% of the mean size) in rev-vdW-DF2, 0.33 (37%) in r²SCAN+rVV10, 0.18 (21%) in optB88-vdW and 0.27 (30%) in RPBE. These are too few for a pass.", "A lower arrangement may exist. A fragment that is no step's reactant has seldom had such a start.", "Of 161 random states and tops on covered faces, a search twice as long from another seed found one lower by over 0.1 eV for 29 (18%), by 1.12 eV at most, and only a higher one for 25. It found one for 1 of the 2 that had none.", "In 14 random cases with no spin in the narrower cells, VASP's r²SCAN+rVV10 gave the saddles' heights over their two ends within 0.008 eV of this program's on average (1.0% of their mean size), and 0.04 eV at worst."], "search": "The learned potential PET-MAD relaxed 68 starts, and then 32 changes to the lowest. Some were set aside, as it bonded to a spectator (6 starts). Another learned potential relaxed the lowest again. DFT relaxed 5 of the proposed structures.", "reaction": "0.5 H2(g) → H*", "its_energy_eV": {"covered": {"rev-vdW-DF2": -0.33, "r²SCAN+rVV10": -0.44, "optB88-vdW": -0.25, "RPBE": -0.18, "range": "0.26 eV, 87% of their mean size (0.19 eV without RPBE)", "signs": "agree"}, "clean": {"rev-vdW-DF2": -0.56, "r²SCAN+rVV10": -0.68, "optB88-vdW": -0.52, "RPBE": -0.43}}, "rise_from_the_clean_face_eV": {"rev-vdW-DF2": 0.23, "r²SCAN+rVV10": 0.24, "optB88-vdW": 0.27, "RPBE": 0.25, "range": "0.04 eV, 16% of their mean size (0.04 eV without RPBE)", "signs": "agree"}, "in_rev-vdW-DF2": {"bonded": "H to 2 Rh", "bonded_on_the_clean_face": "H to 2 Rh", "bonds_to_the_slab_Å": {"H1–Rh(s)": [1.73, 1.76]}, "bader_charge_e": -0.11, "work_function_eV": {"the_layer_alone": 5.71, "with_it": 5.84}, "wavenumbers_cm-1": "393 991 1360", "to_the_nearest_spectators_Å": ["H1–O(l) 2.79", "H1–O(l) 2.82", "H1–O(l) 3.05"], "structure_Å": "H1 0.00 0.00 0.92; Rh(s) -1.41 0.47 -0.04; Rh(s) 0.67 -1.17 -0.17; O(l) -1.21 2.40 0.17; O(l) -2.61 -0.99 0.55; O(l) 0.91 -2.91 0.81"}, "run_times": ["a search for a fragment's layers with the learned potential PET-MAD (97 atoms): 5,657 s on 16 vCPUs (AMD EPYC).", "anneals by molecular dynamics, and relaxations with a learned potential, and not DFT (80 atoms): 47 s on one shared H100.", "relaxations with a learned potential, and not DFT, 2 runs (80 to 81 atoms): 1 s each on one shared H100.", "rev-vdW-DF2 relaxation of a slab in our DFT code, 10 runs (80 to 81 atoms): 76 to 270 s each on 16 vCPUs (AMD EPYC, Intel Xeon).", "rev-vdW-DF2 single point on a slab in our DFT code, with a search for lower electronic states, 4 runs (80 to 81 atoms): 35 to 832 s each on 16 vCPUs (AMD EPYC, Intel Xeon).", "a search for a fragment's poses with the learned potential PET-MAD (73 atoms): 53 s on 16 vCPUs (AMD EPYC).", "a search for a fragment's poses among spectators with the learned potential PET-MAD (81 atoms): 259 s on 16 vCPUs (AMD EPYC).", "r²SCAN+rVV10 single point on a slab in our DFT code, with a search for lower electronic states, 2 runs (80 to 81 atoms): 164 to 454 s each on 16 vCPUs (AMD EPYC, Intel Xeon).", "optB88-vdW single point on a slab in our DFT code, with a search for lower electronic states, 2 runs (80 to 81 atoms): 43 to 55 s each on 16 vCPUs (AMD EPYC).", "RPBE single point on a slab in our DFT code, with a search for lower electronic states, 2 runs (80 to 81 atoms): 87 to 156 s each on 16 vCPUs (AMD EPYC, Intel Xeon).", "rev-vdW-DF2 force constants of an adsorbate by finite differences in our DFT code (81 atoms): 94 s on 16 vCPUs (AMD EPYC)."]}